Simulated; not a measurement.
{"formula": "SrErCuS3", "space_group": "Cmcm", "property": "band gap", "method": {"name": "HSE06, without phonons or spin–orbit coupling", "program": "our DFT code", "known_error": "In our tests on 80 compounds of Cu or Ag, HSE06 missed the measured gap by 0.35 eV on average, and was usually too narrow."}, "notes": ["Real 4f levels can lie within the gap, and absorb light below it.", "Coordinates of k are in the reciprocal axes of the conventional cell.", "The remaining notes are on the crystal's structure and ground state.", "Er is calculated as trivalent, with its 4f electrons held in the core, so their moment and levels are left out. Its PAW file is pslibrary's, regenerated with an added f projector that was set by agreement with VASP."], "values": {"band_gap_eV": 2.25, "gap_type": "indirect", "valence_top_at": "Γ", "conduction_bottom_at": "zone-boundary point k = (0, 1, 0)", "least_direct_gap_eV": 2.47, "least_direct_gap_at": "zone-boundary point k = (0, 1, 0)"}, "structure": {"cell": {"a": 3.91, "b": 12.998, "c": 10.105}, "sites": [["Sr", "4c", 0, 0.2517, 0.25], ["Er", "4a", 0, 0, 0], ["Cu", "4c", 0, 0.5277, 0.25], ["S", "4c", 0, 0.9249, 0.25], ["S", "8f", 0, 0.3646, 0.5675]], "relaxed_in": "r²SCAN", "starting_structure": "a measured one from the Crystallography Open Database"}, "ground_state": {"method": "r²SCAN", "program": "our DFT code", "energy_above_hull_meV_per_atom": 0, "band_gap_eV": 1.55, "magnetic_order_without_4f_moments": "none"}, "run_times": {"this_property": ["Our DFT code, HSE06 single point (12 atoms, 48 k-points): 46 s on 16 vCPUs (AMD EPYC)."]}}